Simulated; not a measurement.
{"formula": "LiLa2MnSe5", "space_group": "Cmc2_1", "property": "electric field gradients and quadrupole couplings", "method": {"name": "r²SCAN", "program": "dft", "known_error": "In our tests on 74 crystals, none a known magnet or with a U, 83 quadrupole couplings lay typically 10% from the measured ones, but small ones can be far off, and in four salts with nearly degenerate d orbitals Fe's Mössbauer splittings were mostly 1.6 to 3 times too large."}, "notes": ["The gradients are for atoms at rest. Vzz is the tensor's principal value of largest size. A coupling is the size of eQVzz/h, for the isotope's tabulated quadrupole moment Q (Stone, IAEA, INDC(NDS)-0833, 2021). A site's number counts its element's sites in the structure's order.", "The gradients are those of the magnetic state, whose order, uneven filling of the orbitals or slight distortion can give a site a gradient or an asymmetry that the structure's symmetry forbids. Where it makes a site's atoms differ, the largest is given. An NQR line leaves out the hyperfine field of that order, which would split it.", "The remaining notes are on the crystal's structure and ground state.", "r²SCAN can choose the wrong magnetic order, or give one to a crystal that really has none."], "caution": "Some of these results are doubtful; see the notes after them.", "values": {"sites": {"Li": {"Vzz_1e21_V_per_m2": -0.037, "asymmetry": 0.82, "isotope": "7Li", "quadrupole_coupling_size_MHz": 0.035, "highest_NQR_line_MHz": 0.02}, "La1": {"Vzz_1e21_V_per_m2": 6.45, "asymmetry": 0.56, "isotope": "139La", "quadrupole_coupling_size_MHz": 32.1, "highest_NQR_line_MHz": 6.65}, "La2": {"Vzz_1e21_V_per_m2": -7.19, "asymmetry": 0.95, "isotope": "139La", "quadrupole_coupling_size_MHz": 35.8, "highest_NQR_line_MHz": 6.92}, "Mn": {"Vzz_1e21_V_per_m2": 2.36, "asymmetry": 0.31, "Vzz_axis": "towards a neighbouring Se", "isotope": "55Mn", "quadrupole_coupling_size_MHz": 18.9, "highest_NQR_line_MHz": 5.56}, "Se1": {"Vzz_1e21_V_per_m2": -10.5, "asymmetry": 0.32}, "Se2": {"Vzz_1e21_V_per_m2": 13.4, "asymmetry": 0.61}, "Se3": {"Vzz_1e21_V_per_m2": 14.0, "asymmetry": 0.08}, "Se4": {"Vzz_1e21_V_per_m2": -7.86, "asymmetry": 0.08}, "Se5": {"Vzz_1e21_V_per_m2": 14.1, "asymmetry": 0.23}}}, "structure": {"cell": {"a": 4.198, "b": 17.971, "c": 11.351}, "sites": [["Li", "4a", 0, 0.2202, 0], ["La", "4a", 0, 0.1099, 0.3056], ["La", "4a", 0, 0.126, 0.686], ["Mn", "4a", 0, 0.4069, 0.4828], ["Se", "4a", 0, 0.0317, 0.0544], ["Se", "4a", 0, 0.2967, 0.3423], ["Se", "4a", 0, 0.3139, 0.6485], ["Se", "4a", 0, 0.3574, 0.9967], ["Se", "4a", 0, 0.4806, 0.2959]], "relaxed_in": "r²SCAN", "starting_structure": "a calculated one from the Alexandria database"}, "ground_state": {"method": "r²SCAN", "program": "dft", "energy_above_hull_meV_per_atom": 4, "magnetic_order": "antiferromagnetic"}, "notes_on_the_results": {"notes": ["By Löwdin's projections, Mn's d orbitals hold 5.42 electrons, and dxy + dx²−y² − (dxz + dyz)/2 − dz² is +0.14, with z along the axis of Vzz. These counts move charge from anions to cations, so they compare only between sites with like neighbours, and to about 0.03 electron. A positive imbalance makes Vzz more positive, but uneven p orbitals, which aren't counted, often outweigh it.", "Where the asymmetry is near 1, Vzz's sign and axis say little.", "The remaining notes are on the crystal's structure and ground state.", "Calculated moments can open a gap as narrow as this crystal's in one that is really a metal, as r²SCAN's do in TaSe₂, though a real gap may also be wider."]}, "run_times": {"this_property": ["r²SCAN single point with electric field gradients (36 atoms, 120 k-points, spin-polarised): 7.0 min on 16 vCPUs (Intel Xeon).", "r²SCAN single point (36 atoms, 120 k-points, spin-polarised): 12 min on 16 vCPUs (Intel Xeon).", "Together these used 5.2 vCPU-hours."]}}